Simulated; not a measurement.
{"formula": "TaV4Sb4", "space_group": "I4/m", "property": "electric field gradients and quadrupole couplings", "method": {"name": "r²SCAN", "program": "dft", "known_error": "In our tests on 74 crystals, none a known magnet or with a U, 83 quadrupole couplings lay typically 10% from the measured ones, but small ones can be far off, and in four salts with nearly degenerate d orbitals Fe's Mössbauer splittings were mostly 1.6 to 3 times too large."}, "notes": ["The gradients are for atoms at rest. Vzz is the tensor's principal value of largest size. A coupling is the size of eQVzz/h, for the isotope's tabulated quadrupole moment Q (Stone, IAEA, INDC(NDS)-0833, 2021).", "Spin–orbit coupling is left out, which can move the gradients at and beside Ta and Sb. In our tests it moved some heavy elements' by next to nothing, and Bi's in Bi₂Se₃ by over half.", "The remaining notes are on the crystal's structure and ground state.", "r²SCAN can give a metal moments that are too large, or that the real one lacks, and can choose the wrong order."], "caution": "Some of these results are doubtful; see the notes after them.", "values": {"sites": {"Ta": {"Vzz_1e21_V_per_m2": -12.2, "asymmetry": 0.5, "isotope": "181Ta", "quadrupole_coupling_size_MHz": 938, "highest_NQR_line_MHz": 196}, "V": {"Vzz_1e21_V_per_m2": 2.62, "asymmetry": 0.83, "isotope": "51V", "quadrupole_coupling_size_MHz": 3.29, "highest_NQR_line_MHz": 0.653}, "Sb": {"Vzz_1e21_V_per_m2": -14.9, "asymmetry": 0.58, "Vzz_axis": "at right angles to c", "isotope": "121Sb", "quadrupole_coupling_size_MHz": 196, "highest_NQR_line_MHz": 55.5}}}, "structure": {"cell": {"a": 10.153, "c": 3.483}, "sites": [["Ta", "2a", 0, 0, 0], ["V", "8h", 0.3134, 0.3863, 0], ["Sb", "8h", 0.066, 0.2854, 0]], "relaxed_in": "r²SCAN", "starting_structure": "a calculated one, made by putting other elements into a structure from the Materials Project or the Crystallography Open Database and relaxing it with the learned potential PET-OMat"}, "ground_state": {"method": "r²SCAN", "program": "dft", "energy_above_hull_meV_per_atom": 37, "magnetic_order": "antiferromagnetic"}, "notes_on_the_results": {"notes": ["By Löwdin's projections, Sb's p orbital along the axis of Vzz holds 1.30 electrons, and the two across it 1.15 each on average. These counts move charge from anions to cations, so they compare only between sites with like neighbours, and to about 0.03 electron. In our tests an imbalance of under 0.2 electron followed the gradient poorly.", "At Ta and V, a coarser mesh of k-points may change the gradient by up to a quarter, or by 0.04 × 10²¹ V/m² where it is small.", "The gradients are those of the magnetic state, whose order, uneven filling of the orbitals or slight distortion can give a site a gradient or an asymmetry that the structure's symmetry forbids. Where it makes a site's atoms differ, the largest is given. Vzz runs from −14.9 to −13.6 at Sb and from +2.26 to +2.62 at V. An NQR line leaves out the hyperfine field of that order, which would split it.", "Where the asymmetry is near 1, Vzz's sign and axis say little.", "The remaining notes are on the crystal's structure and ground state.", "In its magnetic order, a distortion strains the crystal by up to 1.3% and shifts atoms by up to 0.07 Å, which is averaged out in the structure that is given."]}, "run_times": {"this_property": ["r²SCAN single point with electric field gradients, 2 runs (9 atoms, spin-polarised): 2.5 min (1,029 k-points) and 4.5 min (2,304 k-points) on 16 vCPUs (AMD EPYC).", "r²SCAN single point (9 atoms, 540 k-points, spin-polarised): 97 s on 16 vCPUs (AMD EPYC).", "Together these used 2.3 vCPU-hours."]}}